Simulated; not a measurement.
{"series": "Core levels after adsorption of the disubstituted silanes, SiH2X2, on amorphous Al₂O₃ with 7.2 F per nm²", "what_changes": "the group X", "about": "These values are gathered from the members' own records, and the series may have further members that aren't given here. A pair of members is compared in the methods that have both. The methods disagree on it if two put it in opposite orders, each by more than any stated margin, and it's otherwise too close to tell if one is within that margin. Signs are counted likewise. A percentage is null where the mean size is within the margin. Agreement between methods doesn't show that they're right.", "quantities": [{"quantity": "Si 2p3/2 binding energy from the clean face's vacuum level, in eV", "methods_and_checks": ["Plane-wave PAW DFT in VASP 6.6.1, as the difference of total energies with and without a core hole, corrected on a surface for the hole's periodic images. Each functional takes the same structure, which r²SCAN+rVV10 in our DFT code relaxed, mostly from a learned potential's proposal. Each element's binding energies are tied to one measured line, so the functionals' agreement on their size shows little, and it's their changes between members that test them. The runs have a frozen core, and on our test molecules r²SCAN's 2p shifts of Al, Si, P and S were on average 6 to 7% larger than all-electron PySCF's, by up to 0.6 eV, and some metals' were off by as large a share or more. A small shift whose initial- and final-state parts nearly cancel can be off by a larger one. A member with unlike atoms of an element gives the sort that its note names. Unless the quantity names an element, that atom can be of another element from one member to the next, as the one that binds comes first. Outside metals each face has its own zero, its vacuum level, so a change of binding energy between faces includes that of their potentials, and spectra wouldn't show it as it stands. Members can differ in their site and coverage, and their own records have the known errors."], "members": [{"member": "SiH2Cl2", "note": "2p3/2 of Si in SiH2Cl2, bonded to 2 H and 2 Cl; its sort is unchecked against measurements", "r²SCAN": 108.91, "HSE06": 108.98, "PBEsol": 108.75}, {"member": "SiH2I2", "note": "2p3/2 of Si in SiH2I2, bonded to 2 H and 2 I; its sort is unchecked against measurements", "r²SCAN": 108.11, "HSE06": 108.19, "PBEsol": 108.01}], "agreement": {"margin": 0.1, "all methods": {"on_each_member's_sign": {"agree": 2, "disagree": 0}, "on_each_pair's_order": {"agree": 1, "disagree": 0}}, "HSE06 against r²SCAN": {"on_each_member's_sign": {"agree": 2, "disagree": 0}, "on_each_pair's_order": {"agree": 1, "disagree": 0}, "mean_difference": 0.075, "mean_absolute_difference_as_percent_of_the_mean_size": 0.1, "mean_absolute_difference_in_changes_between_members_as_percent_of_their_mean_size": 1.2}, "PBEsol against r²SCAN": {"on_each_member's_sign": {"agree": 2, "disagree": 0}, "on_each_pair's_order": {"agree": 1, "disagree": 0}, "mean_difference": -0.13, "mean_absolute_difference_as_percent_of_the_mean_size": 0.1, "mean_absolute_difference_in_changes_between_members_as_percent_of_their_mean_size": 7.5}}}, {"quantity": "shift of the named atom's line from the free molecule's, in eV", "methods_and_checks": ["Plane-wave PAW DFT in VASP 6.6.1, as the difference of total energies with and without a core hole, corrected on a surface for the hole's periodic images. Each functional takes the same structure, which r²SCAN+rVV10 in our DFT code relaxed, mostly from a learned potential's proposal. Each element's binding energies are tied to one measured line, so the functionals' agreement on their size shows little, and it's their changes between members that test them. The runs have a frozen core, and on our test molecules r²SCAN's 2p shifts of Al, Si, P and S were on average 6 to 7% larger than all-electron PySCF's, by up to 0.6 eV, and some metals' were off by as large a share or more. A small shift whose initial- and final-state parts nearly cancel can be off by a larger one. A member with unlike atoms of an element gives the sort that its note names. Unless the quantity names an element, that atom can be of another element from one member to the next, as the one that binds comes first. Outside metals each face has its own zero, its vacuum level, so a change of binding energy between faces includes that of their potentials, and spectra wouldn't show it as it stands. Members can differ in their site and coverage, and their own records have the known errors."], "members": [{"member": "SiH2Cl2", "note": "2p3/2 of Si in SiH2Cl2, bonded to 2 H and 2 Cl; counted from free SiH2Cl2's Si bonded to 2 H and 2 Cl; its sort is unchecked against measurements", "r²SCAN": 0.07, "HSE06": 0.1, "PBEsol": 0.01}, {"member": "SiH2I2", "note": "2p3/2 of Si in SiH2I2, bonded to 2 H and 2 I; counted from free SiH2I2's Si bonded to 2 H and 2 I; its sort is unchecked against measurements", "r²SCAN": 0.09, "HSE06": 0.11, "PBEsol": 0.04}], "agreement": {"margin": 0.1, "all methods": {"on_each_member's_sign": {"agree": 0, "disagree": 0, "too_close_to_tell": 2}, "on_each_pair's_order": {"agree": 0, "disagree": 0, "too_close_to_tell": 1}}, "HSE06 against r²SCAN": {"on_each_member's_sign": {"agree": 0, "disagree": 0, "too_close_to_tell": 2}, "on_each_pair's_order": {"agree": 0, "disagree": 0, "too_close_to_tell": 1}, "mean_difference": 0.025, "mean_absolute_difference_as_percent_of_the_mean_size": null, "mean_absolute_difference_in_changes_between_members_as_percent_of_their_mean_size": null}, "PBEsol against r²SCAN": {"on_each_member's_sign": {"agree": 0, "disagree": 0, "too_close_to_tell": 2}, "on_each_pair's_order": {"agree": 0, "disagree": 0, "too_close_to_tell": 1}, "mean_difference": -0.055, "mean_absolute_difference_as_percent_of_the_mean_size": null, "mean_absolute_difference_in_changes_between_members_as_percent_of_their_mean_size": null}}}, {"quantity": "shift from the substrate's own line, of a surface atom that the species has changed, in eV", "methods_and_checks": ["Plane-wave PAW DFT in VASP 6.6.1, as the difference of total energies with and without a core hole, corrected on a surface for the hole's periodic images. Each functional takes the same structure, which r²SCAN+rVV10 in our DFT code relaxed, mostly from a learned potential's proposal. Each element's binding energies are tied to one measured line, so the functionals' agreement on their size shows little, and it's their changes between members that test them. The runs have a frozen core, and on our test molecules r²SCAN's 2p shifts of Al, Si, P and S were on average 6 to 7% larger than all-electron PySCF's, by up to 0.6 eV, and some metals' were off by as large a share or more. A small shift whose initial- and final-state parts nearly cancel can be off by a larger one. A member with unlike atoms of an element gives the sort that its note names. Unless the quantity names an element, that atom can be of another element from one member to the next, as the one that binds comes first. Outside metals each face has its own zero, its vacuum level, so a change of binding energy between faces includes that of their potentials, and spectra wouldn't show it as it stands. Members can differ in their site and coverage, and their own records have the known errors."], "members": [{"member": "SiH2Cl2", "note": "2p3/2 of surface Al bonded to F and 4 O, and to Cl of the species; its sort is unchecked against measurements", "r²SCAN": 0.74, "HSE06": 0.71, "PBEsol": 0.64}, {"member": "SiH2I2", "note": "2p3/2 of surface Al bonded to F and 4 O, and to I of the species; its sort is unchecked against measurements", "r²SCAN": 0.6, "HSE06": 0.59, "PBEsol": 0.52}], "agreement": {"margin": 0.1, "all methods": {"on_each_member's_sign": {"agree": 2, "disagree": 0}, "on_each_pair's_order": {"agree": 1, "disagree": 0}}, "HSE06 against r²SCAN": {"on_each_member's_sign": {"agree": 2, "disagree": 0}, "on_each_pair's_order": {"agree": 1, "disagree": 0}, "mean_difference": -0.02, "mean_absolute_difference_as_percent_of_the_mean_size": 3.0, "mean_absolute_difference_in_changes_between_members_as_percent_of_their_mean_size": 14.3}, "PBEsol against r²SCAN": {"on_each_member's_sign": {"agree": 2, "disagree": 0}, "on_each_pair's_order": {"agree": 1, "disagree": 0}, "mean_difference": -0.09, "mean_absolute_difference_as_percent_of_the_mean_size": 13.4, "mean_absolute_difference_in_changes_between_members_as_percent_of_their_mean_size": 14.3}}}]}